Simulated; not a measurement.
{"formula": "AgMgF3", "space_group": "Pm-3m", "property": "relaxed structure and formation energy", "method": {"name": "r²SCAN", "program": "dft", "known_error": "On oxides and halides in our tests, it missed measured formation enthalpies by 0.07 eV per atom and volumes by 1% on average. Its competing phases and elements may have used any of our builds. Put on one zero, their energies agreed within 0.13 meV per atom in nine of ten, but about one magnetic run in fifty ended in another state."}, "notes": ["A learned potential took the relaxation's first steps, and DFT finished it. No distortion of lower symmetry was looked for, except any that an order of spins or orbitals brings, so the crystal may be unstable against one.", "The hull is built from a list of measured and predicted phases of these elements, in the same method. Most of those were relaxed by a learned potential and then loosely by DFT, which in a few left the potential's cell as it was.", "In our tests the cohesive energies of 22 transition metals missed by 0.4 eV per atom on average, and a compound carries its elements' errors in proportion.", "The formation energy is relative to fcc Ag, hcp Mg and F₂ molecules.", "The relaxed crystal is itself among the listed phases, one from the Materials Project.", "r²SCAN puts Cu's and Ag's filled d levels too high, so such a compound's gap is typically 1 to 2 eV too narrow, and can close."], "values": {"formation_energy_eV_per_atom": -2.76, "energy_above_hull_meV_per_atom": 15, "cohesive_energy_eV_per_atom": 4.2, "band_gap_eV": 2.7, "gap_is_direct": false, "least_direct_gap_eV": 3.31, "density_g_per_cm3": 5.25, "volume_Å3_per_atom": 11.96, "magnetic_order": "none", "dimensions_of_bonding": 3, "is_polar": false, "nearest_neighbours_Å": {"Mg–F": 1.96, "Ag–F": 2.77}, "neighbours": {"Ag": "12 F at 2.77 Å [AgF₁₂ cuboctahedron]", "Mg": "6 F at 1.96 Å [MgF₆ octahedron]", "F": "2 Mg at 1.96 Å (180° apart) and 4 Ag at 2.77 Å"}, "shortest_distances_of_other_pairs_Å": {"Ag–Mg": 3.39, "Ag–Ag": 3.91, "Mg–Mg": 3.91}, "lowest_mixture_of_other_formulas": [{"formula": "MgF2", "space_group": "P4_2/mnm", "share_of_atoms": 0.6, "formation_energy_eV_per_atom": -3.835, "structure_is_from": "the Materials Project"}, {"formula": "AgF", "space_group": "P6_3/mmc", "share_of_atoms": 0.4, "formation_energy_eV_per_atom": -1.159, "structure_is_from": "our own calculations"}], "energy_above_that_mixture_meV_per_atom": 5}, "structure": {"cell": {"a": 3.911}, "sites": [["Ag", "1a", 0, 0, 0], ["Mg", "1b", 0.5, 0.5, 0.5], ["F", "3c", 0, 0.5, 0.5]], "relaxed_in": "r²SCAN", "before_relaxation": {"source": "a calculated one from the Alexandria database", "space_group": "Pm-3m", "cell": {"a": 3.983}, "sites": [["Ag", "1a", 0, 0, 0], ["Mg", "1b", 0.5, 0.5, 0.5], ["F", "3c", 0, 0.5, 0.5]]}}, "notes_on_the_results": {"notes": ["Through its 12 F, Ag shares faces with 6 Ag and 8 Mg, and corners with 12 Ag. Through its 6 F, Mg shares faces with 8 Ag, and corners with 6 Mg (Mg–F–Mg 180°).", "The crystal lies 15 meV per atom above another structure of this formula, one from the Materials Project in space group R-3c. That structure has a formation energy of −2.775 eV per atom and 11.9 Å³ per atom, and is listed with 10 atoms in its primitive cell. On its own mesh of k-points, that structure's gap is 2.8 eV in r²SCAN.", "The AgF in the mixture lies 20 meV per atom below a measured form, which is in space group Fm-3m (COD 9008598).", "No moments survive from a start with parallel spins.", "The band gap is indirect, from M to Γ. The least direct gap lies at Γ."]}, "run_times": {"relaxation_and_ground_state": ["The learned potential PET-MAD, first guess at the structure, which DFT may not use (5 atoms): 12 s on 4 vCPUs (AMD EPYC).", "r²SCAN single point (5 atoms, 128 k-points, spin-polarised): 6 s on 4 vCPUs (AMD EPYC).", "r²SCAN relaxation, 2 runs (5 atoms): 5 s (686 k-points, 2 steps) and 6 s (128 k-points, 5 steps) on 4 vCPUs (AMD EPYC).", "r²SCAN single point with band energies, 2 runs (5 atoms, 128 k-points): 4 s (bands at 45 k-points) and 4 s (bands at 6 k-points) on 4 vCPUs (AMD EPYC).", "Together these used 2.5 vCPU-minutes."]}}